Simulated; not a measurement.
{"series": "Responses to fields and strains: Fluorite oxides with 2 Lu on cation sites and 2 Ta on cation sites, in a cell of 32 formula units, stress-free", "what_changes": "the host", "about": "These values are gathered from the members' own records, and the series may have further members that aren't given here. A pair of members is compared in the methods that have both. The methods disagree on it if two put it in opposite orders, each by more than any stated margin, and it's otherwise too close to tell if one is within that margin. Signs are counted likewise. A percentage is null where the mean size is within the margin. Agreement between methods doesn't show that they're right.", "quantities": [{"quantity": "the polar phase's mean static permittivity", "methods_and_checks": ["DFT, for one domain at 0 K, from structures that the learned potential PET-MAD proposed. Each functional has its own relaxations. Against measurements, the static permittivity of stress-free cells in r²SCAN+rVV10 had errors of −31 to +145% (8 values) in HfO2 and its alloys and −11 to +27% (6 values) in ZrO2 and its alloys."], "members": [{"member": "Hf0.5Zr0.5O2", "r²SCAN+rVV10": 23.1, "r²SCAN": 24.0, "PBEsol": 24.5, "LDA": 23.0, "HSE06": 23.0}, {"member": "HfO2", "r²SCAN+rVV10": 21.4, "r²SCAN": 22.1, "PBEsol": 22.7, "LDA": 21.5, "HSE06": 21.3}, {"member": "ZrO2", "r²SCAN+rVV10": 25.0, "r²SCAN": 25.9, "PBEsol": 26.4, "LDA": 24.5, "HSE06": 24.9}], "agreement": {"margin": 0.2, "all methods": {"on_each_member's_sign": {"agree": 3, "disagree": 0}, "on_each_pair's_order": {"agree": 3, "disagree": 0}}, "r²SCAN against r²SCAN+rVV10": {"on_each_member's_sign": {"agree": 3, "disagree": 0}, "on_each_pair's_order": {"agree": 3, "disagree": 0}, "mean_difference": 0.833, "mean_absolute_difference_as_percent_of_the_mean_size": 3.6, "mean_absolute_difference_in_changes_between_members_as_percent_of_their_mean_size": 5.6}, "PBEsol against r²SCAN+rVV10": {"on_each_member's_sign": {"agree": 3, "disagree": 0}, "on_each_pair's_order": {"agree": 3, "disagree": 0}, "mean_difference": 1.37, "mean_absolute_difference_as_percent_of_the_mean_size": 5.9, "mean_absolute_difference_in_changes_between_members_as_percent_of_their_mean_size": 2.8}, "LDA against r²SCAN+rVV10": {"on_each_member's_sign": {"agree": 3, "disagree": 0}, "on_each_pair's_order": {"agree": 3, "disagree": 0}, "mean_difference": -0.167, "mean_absolute_difference_as_percent_of_the_mean_size": 1.0, "mean_absolute_difference_in_changes_between_members_as_percent_of_their_mean_size": 16.7}, "HSE06 against r²SCAN+rVV10": {"on_each_member's_sign": {"agree": 3, "disagree": 0}, "on_each_pair's_order": {"agree": 3, "disagree": 0}, "mean_difference": -0.1, "mean_absolute_difference_as_percent_of_the_mean_size": 0.4, "mean_absolute_difference_in_changes_between_members_as_percent_of_their_mean_size": 0.0}}}, {"quantity": "the polar phase's e33, in C/m²", "methods_and_checks": ["DFT, for one domain at 0 K, from structures that the learned potential PET-MAD proposed. Each functional has its own relaxations. Signs are for an axis along the polarisation, as counted from the fluorite structure. This quantity wasn't checked against measurements in HfO2 or ZrO2."], "members": [{"member": "Hf0.5Zr0.5O2", "r²SCAN+rVV10": -1.5, "r²SCAN": -1.36, "PBEsol": -1.41, "LDA": -1.57, "HSE06": -1.33}, {"member": "HfO2", "r²SCAN+rVV10": -1.39, "r²SCAN": -1.27, "PBEsol": -1.32, "LDA": -1.45, "HSE06": -1.29}, {"member": "ZrO2", "r²SCAN+rVV10": -1.63, "r²SCAN": -1.47, "PBEsol": -1.52, "LDA": -1.72, "HSE06": -1.4}], "agreement": {"margin": 0.015, "all methods": {"on_each_member's_sign": {"agree": 3, "disagree": 0}, "on_each_pair's_order": {"agree": 3, "disagree": 0}}, "r²SCAN against r²SCAN+rVV10": {"on_each_member's_sign": {"agree": 3, "disagree": 0}, "on_each_pair's_order": {"agree": 3, "disagree": 0}, "mean_difference": 0.14, "mean_absolute_difference_as_percent_of_the_mean_size": 9.3, "mean_absolute_difference_in_changes_between_members_as_percent_of_their_mean_size": 16.7}, "PBEsol against r²SCAN+rVV10": {"on_each_member's_sign": {"agree": 3, "disagree": 0}, "on_each_pair's_order": {"agree": 3, "disagree": 0}, "mean_difference": 0.09, "mean_absolute_difference_as_percent_of_the_mean_size": 6.0, "mean_absolute_difference_in_changes_between_members_as_percent_of_their_mean_size": 16.7}, "LDA against r²SCAN+rVV10": {"on_each_member's_sign": {"agree": 3, "disagree": 0}, "on_each_pair's_order": {"agree": 3, "disagree": 0}, "mean_difference": -0.0733, "mean_absolute_difference_as_percent_of_the_mean_size": 4.9, "mean_absolute_difference_in_changes_between_members_as_percent_of_their_mean_size": 12.5}, "HSE06 against r²SCAN+rVV10": {"on_each_member's_sign": {"agree": 3, "disagree": 0}, "on_each_pair's_order": {"agree": 3, "disagree": 0}, "mean_difference": 0.167, "mean_absolute_difference_as_percent_of_the_mean_size": 11.1, "mean_absolute_difference_in_changes_between_members_as_percent_of_their_mean_size": 54.2}}}, {"quantity": "the polar phase's d33 with its plane clamped, in pm/V", "methods_and_checks": ["DFT, for one domain at 0 K, from structures that the learned potential PET-MAD proposed. Each functional has its own relaxations. Signs are for an axis along the polarisation, as counted from the fluorite structure. This quantity wasn't checked against measurements in HfO2 or ZrO2."], "members": [{"member": "Hf0.5Zr0.5O2", "r²SCAN+rVV10": -3.93, "r²SCAN": -3.54, "PBEsol": -3.83, "LDA": -4.15, "HSE06": -3.37}, {"member": "HfO2", "r²SCAN+rVV10": -3.48, "r²SCAN": -3.17, "PBEsol": -3.46, "LDA": -3.67, "HSE06": -3.17}, {"member": "ZrO2", "r²SCAN+rVV10": -4.42, "r²SCAN": -3.93, "PBEsol": -4.23, "LDA": -4.67, "HSE06": -3.59}], "agreement": {"margin": 0.05, "all methods": {"on_each_member's_sign": {"agree": 3, "disagree": 0}, "on_each_pair's_order": {"agree": 3, "disagree": 0}}, "r²SCAN against r²SCAN+rVV10": {"on_each_member's_sign": {"agree": 3, "disagree": 0}, "on_each_pair's_order": {"agree": 3, "disagree": 0}, "mean_difference": 0.397, "mean_absolute_difference_as_percent_of_the_mean_size": 10.1, "mean_absolute_difference_in_changes_between_members_as_percent_of_their_mean_size": 19.1}, "PBEsol against r²SCAN+rVV10": {"on_each_member's_sign": {"agree": 3, "disagree": 0}, "on_each_pair's_order": {"agree": 3, "disagree": 0}, "mean_difference": 0.103, "mean_absolute_difference_as_percent_of_the_mean_size": 2.6, "mean_absolute_difference_in_changes_between_members_as_percent_of_their_mean_size": 18.1}, "LDA against r²SCAN+rVV10": {"on_each_member's_sign": {"agree": 3, "disagree": 0}, "on_each_pair's_order": {"agree": 3, "disagree": 0}, "mean_difference": -0.22, "mean_absolute_difference_as_percent_of_the_mean_size": 5.6, "mean_absolute_difference_in_changes_between_members_as_percent_of_their_mean_size": 6.4}, "HSE06 against r²SCAN+rVV10": {"on_each_member's_sign": {"agree": 3, "disagree": 0}, "on_each_pair's_order": {"agree": 3, "disagree": 0}, "mean_difference": 0.567, "mean_absolute_difference_as_percent_of_the_mean_size": 14.4, "mean_absolute_difference_in_changes_between_members_as_percent_of_their_mean_size": 55.3}}}, {"quantity": "the tetragonal phase's mean static permittivity", "methods_and_checks": ["DFT, for one domain at 0 K, from structures that the learned potential PET-MAD proposed. Each functional has its own relaxations. Against measurements, the static permittivity of stress-free cells in r²SCAN+rVV10 had errors of −31 to +145% (8 values) in HfO2 and its alloys and −11 to +27% (6 values) in ZrO2 and its alloys."], "members": [{"member": "Hf0.5Zr0.5O2", "note": "In HSE06 the tetragonal cell has distorted with the cell's own period, and only 61% of the Hf and Zr that could have eight bonds keep them. That can halve its permittivity. The other methods are in a less distorted form. The tetragonal phase's ions don't respond linearly to fields of ±1 MV/cm in r²SCAN+rVV10, so its linear values may hold only for much smaller ones.", "r²SCAN+rVV10": 60.0, "r²SCAN": 66.0, "PBEsol": 68.9, "LDA": 55.1, "HSE06": 44.9}, {"member": "HfO2", "note": "In r²SCAN+rVV10, r²SCAN, PBEsol and HSE06 the tetragonal cell has distorted with the cell's own period, and only 43 to 68% of the Hf and Zr that could have eight bonds keep them. That can halve its permittivity. The other methods are in a less distorted form.", "r²SCAN+rVV10": 44.5, "r²SCAN": 67.0, "PBEsol": 48.1, "LDA": 55.0, "HSE06": 41.2}, {"member": "ZrO2", "r²SCAN+rVV10": 51.2, "r²SCAN": 57.0, "PBEsol": 58.1, "LDA": 45.2, "HSE06": 53.5}], "agreement": {"margin": 0.5, "all methods": {"on_each_member's_sign": {"agree": 3, "disagree": 0}, "on_each_pair's_order": {"agree": 0, "disagree": 3}}, "r²SCAN against r²SCAN+rVV10": {"on_each_member's_sign": {"agree": 3, "disagree": 0}, "on_each_pair's_order": {"agree": 1, "disagree": 2}, "mean_difference": 11.4, "mean_absolute_difference_as_percent_of_the_mean_size": 22.0, "mean_absolute_difference_in_changes_between_members_as_percent_of_their_mean_size": 107.7}, "PBEsol against r²SCAN+rVV10": {"on_each_member's_sign": {"agree": 3, "disagree": 0}, "on_each_pair's_order": {"agree": 3, "disagree": 0}, "mean_difference": 6.47, "mean_absolute_difference_as_percent_of_the_mean_size": 12.5, "mean_absolute_difference_in_changes_between_members_as_percent_of_their_mean_size": 34.2}, "LDA against r²SCAN+rVV10": {"on_each_member's_sign": {"agree": 3, "disagree": 0}, "on_each_pair's_order": {"agree": 1, "disagree": 1, "too_close_to_tell": 1}, "mean_difference": -0.133, "mean_absolute_difference_as_percent_of_the_mean_size": 13.7, "mean_absolute_difference_in_changes_between_members_as_percent_of_their_mean_size": 106.5}, "HSE06 against r²SCAN+rVV10": {"on_each_member's_sign": {"agree": 3, "disagree": 0}, "on_each_pair's_order": {"agree": 2, "disagree": 1}, "mean_difference": -5.37, "mean_absolute_difference_as_percent_of_the_mean_size": 13.3, "mean_absolute_difference_in_changes_between_members_as_percent_of_their_mean_size": 112.3}}}, {"quantity": "the monoclinic phase's mean static permittivity", "methods_and_checks": ["DFT, for one domain at 0 K, from structures that the learned potential PET-MAD proposed. Each functional has its own relaxations. Against measurements, the static permittivity of stress-free cells in r²SCAN+rVV10 had errors of −31 to +145% (8 values) in HfO2 and its alloys and −11 to +27% (6 values) in ZrO2 and its alloys."], "members": [{"member": "Hf0.5Zr0.5O2", "r²SCAN+rVV10": 18.8, "r²SCAN": 19.2, "PBEsol": 19.7, "LDA": 18.7, "HSE06": 18.5}, {"member": "HfO2", "r²SCAN+rVV10": 17.7, "r²SCAN": 18.1, "PBEsol": 18.7, "LDA": 17.8, "HSE06": 17.5}, {"member": "ZrO2", "r²SCAN+rVV10": 20.0, "r²SCAN": 20.3, "PBEsol": 20.8, "LDA": 19.7, "HSE06": 19.5}], "agreement": {"margin": 0.2, "all methods": {"on_each_member's_sign": {"agree": 3, "disagree": 0}, "on_each_pair's_order": {"agree": 3, "disagree": 0}}, "r²SCAN against r²SCAN+rVV10": {"on_each_member's_sign": {"agree": 3, "disagree": 0}, "on_each_pair's_order": {"agree": 3, "disagree": 0}, "mean_difference": 0.367, "mean_absolute_difference_as_percent_of_the_mean_size": 1.9, "mean_absolute_difference_in_changes_between_members_as_percent_of_their_mean_size": 4.3}, "PBEsol against r²SCAN+rVV10": {"on_each_member's_sign": {"agree": 3, "disagree": 0}, "on_each_pair's_order": {"agree": 3, "disagree": 0}, "mean_difference": 0.9, "mean_absolute_difference_as_percent_of_the_mean_size": 4.8, "mean_absolute_difference_in_changes_between_members_as_percent_of_their_mean_size": 8.7}, "LDA against r²SCAN+rVV10": {"on_each_member's_sign": {"agree": 3, "disagree": 0}, "on_each_pair's_order": {"agree": 3, "disagree": 0}, "mean_difference": -0.1, "mean_absolute_difference_as_percent_of_the_mean_size": 0.9, "mean_absolute_difference_in_changes_between_members_as_percent_of_their_mean_size": 17.4}, "HSE06 against r²SCAN+rVV10": {"on_each_member's_sign": {"agree": 3, "disagree": 0}, "on_each_pair's_order": {"agree": 3, "disagree": 0}, "mean_difference": -0.333, "mean_absolute_difference_as_percent_of_the_mean_size": 1.8, "mean_absolute_difference_in_changes_between_members_as_percent_of_their_mean_size": 13.0}}}]}